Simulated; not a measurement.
{"formula": "C26H26Cu2N8O8", "space_group": "P-1", "property": "Bader charges", "method": {"name": "r²SCAN+rVV10, with Bader's analysis of the density", "program": "our DFT code", "known_error": "In our tests on over 100 crystals, our DFT code's and VASP's mean charges of an element differed by 0.01 e in the median, and by about 0.3 e at most, in perchlorates, where our DFT code's match a calculation with all the electrons."}, "notes": ["Sites are numbered by element in the order of the structure's list, and are given only where an element's atoms differ by 0.05 e or more.", "A Bader charge is not an oxidation state: in a salt it's usually smaller, and in an alloy it also counts how the atoms share the space.", "Our own script averages the atoms' charges, and gives any maximum of the density on a bond between two like atoms of a non-metal or metalloid to those atoms.", "The remaining notes are on the crystal's structure and ground state.", "r²SCAN binds monovalent Cu in oxides too weakly against divalent Cu and the metal, by about 0.1 eV for each Cu atom in our test against measurement. So it makes Cu₂O unstable against CuO and Cu, though the real one is stable.", "Without a U, the gap in r²SCAN+rVV10 of a compound with moments on an open d shell can be several times too narrow.", "r²SCAN+rVV10 can choose the wrong magnetic order, or give one to a crystal that really has none."], "caution": "The crystal's structure or ground state is in some doubt; see the notes after the results.", "structure": {"cell": {"a": 8.608, "b": 8.541, "c": 10.17, "alpha": 70.05, "beta": 84.61, "gamma": 79.06}, "sites": [["Cu", "1a", 0, 0, 0], ["Cu", "1f", 0.5, 0, 0.5], ["C", "2i", 0.0123, 0.2557, 0.2209], ["C", "2i", 0.0316, 0.3836, 0.6345], ["C", "2i", 0.0513, 0.2603, 0.7808], ["C", "2i", 0.1003, 0.4891, 0.3883], ["C", "2i", 0.1332, 0.3728, 0.521], ["C", "2i", 0.2009, 0.878, 0.6218], ["C", "2i", 0.2677, 0.6101, 0.745], ["C", "2i", 0.2785, 0.2407, 0.5412], ["C", "2i", 0.301, 0.8364, 0.1541], ["C", "2i", 0.3309, 0.8887, 0.9297], ["C", "2i", 0.3843, 0.2339, 0.0893], ["C", "2i", 0.3974, 0.6693, 0.6709], ["C", "2i", 0.4558, 0.7787, 0.1281], ["O", "2i", 0.0414, 0.1073, 0.7962], ["O", "2i", 0.0621, 0.3129, 0.8787], ["O", "2i", 0.3172, 0.1817, 0.4397], ["O", "2i", 0.3524, 0.1928, 0.6505], ["N", "2i", 0.145, 0.7439, 0.7127], ["N", "2i", 0.2241, 0.905, 0.0292], ["N", "2i", 0.3547, 0.8378, 0.5945], ["N", "2i", 0.4722, 0.8121, 0.9859], ["H", "2i", 0.0275, 0.3866, 0.1696], ["H", "2i", 0.0217, 0.1937, 0.1423], ["H", "2i", 0.1019, 0.1916, 0.2992], ["H", "2i", 0.1292, 1.0008, 0.5826], ["H", "2i", 0.1806, 0.4812, 0.3012], ["H", "2i", 0.2411, 0.8364, 0.2519], ["H", "2i", 0.247, 0.4876, 0.8133], ["H", "2i", 0.2827, 0.2208, 0.04], ["H", "2i", 0.3116, 0.9366, 0.8189], ["H", "2i", 0.3736, 0.3646, 0.0866], ["H", "2i", 0.3893, 0.1509, 0.1977], ["H", "2i", 0.4454, 0.2721, 0.8035], ["H", "2i", 0.5164, 0.6035, 0.667]], "relaxed_in": "r²SCAN+rVV10", "starting_structure": "a measured one from the Crystallography Open Database"}, "values": {"mean_charges_e": {"Cu": 1.16, "C": 0.59, "O": -1.24, "N": -1.32, "H": 0.1}, "charges_of_unlike_sites_e": {"C1": 0.3, "C2": -0.02, "C3": 1.74, "C4": -0.02, "C5": -0.02, "C6": 1.07, "C7": 0.36, "C8": 1.71, "C9": 0.41, "C10": 1.07, "C11": 0.32, "C12": 0.43, "C13": 0.35, "N1": -1.34, "N2": -1.3, "N3": -1.29, "N4": -1.35, "H1": 0.1, "H2": 0.07, "H3": 0.08, "H4": 0.14, "H5": 0.07, "H6": 0.11, "H7": 0.15, "H8": 0.09, "H9": 0.17, "H10": 0.04, "H11": 0.08, "H12": 0.17, "H13": 0.1}, "mean_basin_volumes_Å3": {"Cu": 11.4, "C": 9.4, "O": 15.8, "N": 12.4, "H": 6.0}}, "ground_state": {"method": "r²SCAN+rVV10", "program": "our DFT code", "energy_above_hull_meV_per_atom": 218, "magnetic_order": "ferromagnetic", "kind_of_order_is_decided_in_this_method": false}, "notes_on_the_results": {"notes": ["The basins leave out 6% of the cell, where the density is under 0.001 electrons per bohr³.", "The remaining notes are on the crystal's structure and ground state.", "Its volume ends 6% smaller than in the measured structure from which it began. The calculation leaves out thermal and zero-point expansion.", "The magnetic order is undecided, since the lowest states are too close to rank with confidence.", "The gap depends on the order: in r²SCAN+rVV10 and on the same k-points, another state, with opposed spins and no net moment, has a gap that is 0.06 eV wider."]}, "run_times": {"this_property": ["Our DFT code, r²SCAN+rVV10 single point with Bader charges (70 atoms, 72 k-points, spin-polarised): 2.7 min on 16 vCPUs (AMD EPYC)."]}}